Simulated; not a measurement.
{"formula": "Y2ScInS6", "space_group": "R3", "property": "relaxed structure and formation energy", "method": {"name": "r²SCAN", "program": "dft", "known_error": "On compounds other than oxides and halides in our tests, it missed measured formation enthalpies by 0.06 eV per atom and volumes by 1.6% on average. Its competing phases and elements may have used any of our builds. Put on one zero, their energies agreed within 0.13 meV per atom in nine of ten, but about one magnetic run in fifty ended in another state."}, "notes": ["A learned potential took the relaxation's first steps, and DFT finished it. No distortion of lower symmetry was looked for, except any that an order of spins or orbitals brings, so the crystal may be unstable against one.", "The hull is built from a list of measured and predicted phases of these elements, in the same method. Most of those were relaxed by a learned potential and then loosely by DFT, which in a few left the potential's cell as it was.", "In our tests the cohesive energies of 22 transition metals missed by 0.4 eV per atom on average, and a compound carries its elements' errors in proportion.", "A label such as Y1 counts that element's sites, in the structure's order.", "Our list of phases has no other structure of this formula, so none was compared.", "The gap in r²SCAN is typically 20 to 30% too narrow, by our tests."], "structure": {"cell": {"a": 6.731, "c": 17.961}, "sites": [["Y", "3a", 0, 0, 0], ["Y", "3a", 0, 0, 0.4954], ["Sc", "3a", 0, 0, 0.6978], ["In", "3a", 0, 0, 0.2024], ["S", "9b", 0.0415, 0.348, 0.7683], ["S", "9b", 0.0427, 0.684, 0.2684]], "relaxed_in": "r²SCAN", "before_relaxation": {"source": "a calculated one from the Alexandria database", "space_group": "R3", "cell": {"a": 6.766, "c": 18.014}, "sites": [["Y", "3a", 0, 0, 0], ["Y", "3a", 0, 0, 0.4944], ["Sc", "3a", 0, 0, 0.6972], ["In", "3a", 0, 0, 0.2027], ["S", "9b", 0.041, 0.3476, 0.7675], ["S", "9b", 0.043, 0.6817, 0.2677]]}}, "values": {"formation_energy_eV_per_atom": -1.896, "energy_above_hull_meV_per_atom": 52, "cohesive_energy_eV_per_atom": 5.14, "band_gap_eV": 2.06, "gap_is_direct": false, "least_direct_gap_eV": 2.31, "density_g_per_cm3": 3.75, "volume_Å3_per_atom": 23.49, "magnetic_order": "none", "dimensions_of_bonding": 3, "is_polar": true, "nearest_neighbours_Å": {"Sc–S": 2.55, "In–S": 2.57, "Y–S": 2.7}, "neighbours": {"Y1": "6 S (3 at 2.71 and 3 at 2.75 Å) [YS₆ octahedron, angles 81 to 103°]", "Y2": "6 S (3 at 2.70 and 3 at 2.78 Å) [YS₆ octahedron, angles 78 to 105°]", "Sc": "6 S (3 at 2.55 and 3 at 2.65 Å) [ScS₆ octahedron, angles 82 to 98°]", "In": "6 S (3 at 2.57 and 3 at 2.74 Å) [InS₆ octahedron, angles 81 to 100°]", "S1": "1 Sc at 2.55 Å, 2 Y at 2.70 and 2.75 Å and 1 In at 2.74 Å", "S2": "1 In at 2.57 Å, 1 Sc at 2.65 Å and 2 Y at 2.71 and 2.78 Å"}, "shortest_distances_of_other_pairs_Å": {"Y–In": 3.63, "Y–Sc": 3.64}, "lowest_mixture_of_other_formulas": [{"formula": "Y2S3", "space_group": "Ia-3", "share_of_atoms": 0.417, "formation_energy_eV_per_atom": -2.408, "structure_is_by_analogy": true}, {"formula": "YSc3S6", "space_group": "C2/m", "share_of_atoms": 0.333, "formation_energy_eV_per_atom": -2.26, "structure_is_from": "our own calculations"}, {"formula": "In2S3", "space_group": "I4_1/amd", "share_of_atoms": 0.25, "formation_energy_eV_per_atom": -0.767, "structure_is_from": "the Materials Project"}], "energy_above_that_mixture_meV_per_atom": 52}, "notes_on_the_results": {"notes": ["Through its 6 S, Y1 shares a face with 1 In, edges with 3 Sc, and corners with 6 Y (Y–S–Y 126 to 129°) and 3 In. Through its 6 S, Y2 shares a face with 1 Sc, edges with 3 In, and corners with 6 Y (Y–S–Y 126 to 129°) and 3 Sc. Through its 6 S, Sc shares a face with 1 Y, edges with 3 Y, and corners with 3 Y and 6 In. Through its 6 S, In shares a face with 1 Y, edges with 3 Y, and corners with 3 Y and 6 Sc.", "The formation energy is relative to hcp Y (ferromagnetic in r²SCAN, unlike the real metal; the moments lower that metal by about 40 meV per Y atom), hcp Sc (ferromagnetic in r²SCAN, unlike the real metal; the moments lower that metal by about 40 meV per Sc atom), tetragonal In and orthorhombic S₈.", "The Y₂S₃ in the mixture lies 9 meV per atom below a measured form, which is in space group P2_1/m (COD 4030479).", "No moments survive from a start with parallel spins.", "The band gap is indirect, from Γ to the zone-boundary point k = (0, 0.5, 1). The least direct gap lies at the zone-boundary point k = (0, 0.5, 1). Here k is in the reciprocal axes of the conventional cell."]}, "run_times": {"relaxation_and_ground_state": ["The learned potential PET-MAD, first guess at the structure, which DFT may not use (10 atoms): 15 s on 4 vCPUs (AMD EPYC).", "r²SCAN single point, 2 runs (10 atoms): 16 s (50 k-points, spin-polarised) and 19 s (196 k-points) on 4 vCPUs (AMD EPYC).", "r²SCAN relaxation (10 atoms, 50 k-points, 6 steps): 17 s on 4 vCPUs (AMD EPYC).", "r²SCAN single point with band energies, 2 runs (10 atoms, 50 k-points): 10 s (bands at 10 k-points) and 16 s (bands at 41 k-points) on 4 vCPUs (AMD EPYC).", "Together these used 6.2 vCPU-minutes."]}}